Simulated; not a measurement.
{"formula": "CuH", "space_group": "P6_3mc", "property": "the elastic constants, and the bulk, shear and Young's moduli", "method": {"name": "small strains, starting from the crystal as relaxed in optB88-vdW", "program": "VASP 6.6.1", "run_in": "optB88-vdW", "as_run": ["VASP strained the relaxed crystal, in optB88-vdW."], "in_general": "The cell is strained slightly along each independent direction, its atoms are relaxed, and the elastic constants are read from the stresses, in the ground state's own method and magnetic order. The moduli are Hill's means for a dense polycrystal at 0 K. They say how a perfect crystal gives at first, and nothing of when it yields or breaks. Our DFT code, VASP or ABINIT gives the forces and stresses, and our own scripts fit the constants to them. Outside our DFT code they also relax the atoms, and they correct VASP's stress for its cutoff."}, "notes": ["VASP strained the relaxed crystal, in optB88-vdW."], "values": {"bulk_modulus_in_GPa": 106, "shear_modulus_in_GPa": 32, "Young's_modulus_in_GPa": 87}, "structure": {"cell": {"a": 2.86, "c": 4.612}, "sites": [["Cu", "2b", "1/3", "2/3", 0], ["H", "2b", "1/3", "2/3", 0.3787]], "relaxed_in": "optB88-vdW", "starting_structure": "a measured one from the Crystallography Open Database"}, "notes_on_the_results": {"notes": ["Elastic constants in GPa (atoms relaxed under strains of about 1%, x along a and y in the plane of a and b): C₁₁ = 150, C₁₂ = 86.4, C₁₃ = 84.4, C₃₃ = 148, C₄₄ = 31.6.", "A polycrystal, by Hill's mean: bulk modulus 106 GPa, shear modulus 31.8 GPa, Young's modulus 86.9 GPa, Poisson's ratio 0.36."]}, "run_times": {"this_calculation": ["The learned potential PET-OMat, finite-difference Hessian to precondition DFT's relaxation, 4 runs (4 atoms): 11 s each on 4 vCPUs (AMD EPYC), summing to 44 s.", "VASP, optB88-vdW relaxation in a fixed cell for the elastic constants, 4 runs (4 atoms, 1,764 k-points): from 34 s (2 steps) to 3.1 min (4 steps) on 16 vCPUs, summing to 8.2 min.", "Together these used 2.2 vCPU-hours."]}}